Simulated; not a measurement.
{"formula": "Ni14RuGa", "space_group": "Amm2", "property": "plasma frequency and Fermi velocity", "method": {"name": "r²SCAN", "program": "The DFT code and BoltzTraP2 26.3.1", "known_error": "In our tests on 28 metals, its plasma frequencies missed the measured ones by 13% in the median and were mostly too high, most of all in the magnets Fe and FeSn, at 1.7 and 2.6 times the measured."}, "notes": ["BoltzTraP2 interpolated the bands from 3848 irreducible k-points. The sums over the Fermi surface are at 300 K, without spin–orbit coupling. The plasma frequency is Drude's, unscreened. All electrons are taken to have one mean free path λ, which isn't calculated. Correlations that make electrons heavier are left out.", "These are the figures of the magnetic order that is given, and can change much with that order.", "The remaining notes are on the crystal's structure and ground state.", "r²SCAN can give a metal moments that are too large, or that the real one lacks, and can choose the wrong order."], "caution": "The crystal's structure or ground state is in some doubt; see the notes after the results.", "structure": {"cell": {"a": 8.137, "b": 4.982, "c": 8.649}, "sites": [["Ni", "2a", 0, 0, 0], ["Ni", "2a", 0, 0, 0.4994], ["Ni", "4c", 0.2463, 0, 0.1659], ["Ni", "4c", 0.2476, 0, 0.6666], ["Ni", "4d", 0, 0.2498, 0.7484], ["Ni", "4e", 0.5, 0.2476, 0.0814], ["Ni", "8f", 0.2453, 0.2503, 0.4173], ["Ru", "2b", 0.5, 0, 0.3311], ["Ga", "2b", 0.5, 0, 0.8314]], "relaxed_in": "r²SCAN", "starting_structure": "a calculated one from the Alexandria database"}, "values": {"plasma_frequency_eV": 3.86, "rms_fermi_velocity_1e5_m_per_s": 2.34, "resistivity_times_mean_free_path_1e-16_ohm_m2": 9.85, "lowest_plasma_frequency_eV": 3.37, "highest_plasma_frequency_eV": 4.38, "resistivity_times_mean_free_path_along_best_axis_1e-16_ohm_m2": 8.4, "resistivity_times_mean_free_path_along_worst_axis_1e-16_ohm_m2": 13.2, "spin_polarisation_of_current_percent": 40}, "ground_state": {"method": "r²SCAN", "program": "dft", "energy_above_hull_meV_per_atom": 65, "magnetic_order": "ferromagnetic"}, "notes_on_the_results": {"notes": ["The plasma frequency is 4.38 eV along b, 3.76 along c and 3.37 along a, with a root mean square of 3.86.", "The resistivity times λ is 8.40 × 10⁻¹⁶ Ω m² along b, 9.12 along c and 13.2 along a, with a harmonic mean of 9.85.", "The mean plasma frequency is 3.22 eV for the majority spin and 2.12 eV for the minority spin, which add in squares. In these sums the two spins have 0.21 and 0.93 states per eV and atom, with root-mean-square velocities of 4.56 and 1.42 × 10⁵ m/s. With one relaxation time, the current's spin polarisation is 40%, in favour of the majority spin.", "The remaining notes are on the crystal's structure and ground state.", "The ground state leaves out spin–orbit coupling, which is strong on Ru, and can change or remove the moments, and with them the order and any gap."]}, "run_times": {"this_property": ["r²SCAN single point with band energies, 34 runs (16 atoms, 1,296 k-points, spin-polarised): from 1.9 min (bands at 257 k-points) to 6.2 min (bands at 160 k-points) on 16 vCPUs, summing to 2.2 h.", "BoltzTraP2, band interpolation and Boltzmann transport, 4 runs (16 atoms): from 9 s (29 bands, 90 irreducible k-points) to 32 s (31 bands, 1,379 irreducible k-points) on 4 vCPUs (AMD EPYC), summing to 73 s.", "BoltzTraP2, band interpolation and Boltzmann transport (16 atoms, 30 bands, 3,848 irreducible k-points): 64 s on 32 vCPUs (AMD EPYC).", "Together these used 36 vCPU-hours."]}}